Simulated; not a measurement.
{"formula": "Nd3FeGaSe7", "space_group": "P6_3", "property": "magnetic ordering temperature, exchange couplings and magnons", "method": {"name": "r²SCAN linear response, with a classical Monte Carlo", "program": "Our DFT code and UppASD 6.0.2"}, "notes": ["These values belong to the calculated collinear order, which may well not be the real one, and another order would have others.", "The spins are turned slightly, with all the electrons free to relax, and the energy is mapped on E = −Σ J e·e over pairs of unit vectors, so a positive J favours parallel spins.", "The model leaves out anisotropy, which can hold a collinear order against a small gain.", "The Curie–Weiss temperature is much rougher than an ordering temperature, and can have the wrong sign where couplings compete.", "A coupling's neighbours are the number of such pairs that an atom of its first site has, on average.", "With the same couplings, quantum spins S would have mean-field and Curie–Weiss temperatures (S + 1)/S times as large as these classical ones.", "The remaining notes are on the crystal's structure and ground state.", "Nd is calculated as trivalent, with its 4f electrons held in the core, so their moment and levels are left out. Its PAW file is pslibrary's, regenerated with an added f projector that was set by agreement with VASP.", "r²SCAN can choose the wrong magnetic order, or give one to a crystal that really has none."], "caution": "Some of these results are doubtful; see the notes after them.", "values": {"neel_temperature_without_4f_moments_K": null, "mean_field_temperature_without_4f_moments_K": 202, "curie_weiss_temperature_without_4f_moments_K": -208, "model_keeps_the_order": false, "magnon_bandwidth_meV": null, "mean_spins_with_what_they_induce_μB": {"Fe": 3.91}, "chief_couplings": [{"pair": "Fe–Fe", "distance_Å": 3.25, "neighbours": 2, "spins": "opposed", "J_meV": -26.2}, {"pair": "Fe–Fe", "distance_Å": 6.51, "neighbours": 2, "spins": "parallel", "J_meV": -0.3}, {"pair": "Fe–Fe", "distance_Å": 9.76, "neighbours": 2, "spins": "opposed", "J_meV": -0.21}, {"pair": "Fe–Fe", "distance_Å": 10.81, "neighbours": 12, "spins": "opposed", "J_meV": {"from": -0.05, "to": -0.02}}]}, "structure": {"cell": {"a": 10.313, "c": 6.507}, "sites": [["Nd", "6c", 0.158, 0.3762, 0], ["Fe", "2a", 0, 0, 0.319], ["Ga", "2b", "1/3", "2/3", 0.4186], ["Se", "2b", "1/3", "2/3", 0.7847], ["Se", "6c", 0.088, 0.5654, 0.2718], ["Se", "6c", 0.1019, 0.2365, 0.5787]], "relaxed_in": "r²SCAN", "starting_structure": "a measured one from the Crystallography Open Database"}, "ground_state": {"method": "r²SCAN", "program": "our DFT code", "energy_above_hull_meV_per_atom": 4, "magnetic_order_without_4f_moments": "antiferromagnetic", "kind_of_order_is_decided_in_this_method": false}, "notes_on_the_results": {"notes": ["In this calculation it is an insulator. The 4f spins of Nd are left out, since those electrons are held in the core. So these results are for the other spins alone. In the real crystal the 4f spins couple to those, which can change the order, its temperature and its magnons, most where the other spins' own couplings are weak.", "All of one atom's couplings add up to: Fe +52.1 meV. In such a sum each counts as positive where it favours this order. The model fades them out between 7 and 14 Å, and each sum is of the faded ones, though the chief couplings are given whole. In the model, parallel spins lie 53 meV per spin above this order, with the structure held.", "Cooled in UppASD, the model ends in a spiral or canted state, 0.03 meV per spin below this order. That gain is 0.1% of the cooled state's energy. In that state the Fe–Fe pairs at 10.31 Å that are parallel in this order have a mean cosine of −0.43, and the Fe–Fe pairs at 10.81 Å that are opposed in this order have a mean cosine of +0.43.", "In a classical Monte Carlo (UppASD) the cooled state orders at 5.5 K, against 202 K in mean field. Since that state isn't the collinear order that was calculated, only the mean-field figure, which is nearly the same for both, is given as a value. Its couplings of over a twentieth of the strongest join the spins only into chains. The Monte Carlo's figure then rests on what little holds the order together, and on the shape of the sample that was simulated, so it isn't given as a value. Whether and where the real crystal orders would also depend on quantum fluctuations and on the anisotropy, which is left out.", "The response is on a k-mesh of 30 points, with a smearing of 0.05 eV.", "For Cr, Mn, Fe and Ni, r²SCAN's couplings are usually too strong (judging by Alaei et al., arXiv:2504.15764). Classical spins order too low, which partly hides that in the temperature.", "The remaining notes are on the crystal's structure and ground state.", "The magnetic order is undecided, since the states that were compared may fill their orbitals differently.", "A distortion to a lower symmetry strains the crystal by up to 0.5% and shifts atoms by up to 0.04 Å, which is averaged out in the structure that is given.", "Without a U, the gap in r²SCAN of a compound with moments on an open d shell can be several times too narrow."]}, "run_times": {"this_property": ["Our DFT code, r²SCAN single point (48 atoms, 12 k-points, spin-polarised, light settings): 45 s on 16 vCPUs (AMD EPYC).", "Our DFT code, r²SCAN single point with exchange couplings (48 atoms, 30 k-points, spin-polarised): 26 min on 60 vCPUs (Intel Xeon).", "UppASD, classical Heisenberg Monte Carlo temperature scan with the model's ground state and spin waves (4 spins and 76 couplings per cell, supercells of some thousands of spins): 3.5 min on 2 vCPUs (AMD EPYC).", "Together these used 27 vCPU-hours."]}}